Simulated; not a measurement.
{"material": "amorphous Hf₂Pr₂O₇ on GaN", "family": "amorphous insulators on GaN and silicon carbide", "design": {"channel": "GaN", "host": "Pr", "guest": "Hf", "share": 0.5, "nitrogen": 0}, "what": "one periodic stack of amorphous Hf₂Pr₂O₇ and GaN(0001), with two interfaces", "formula": "Ga120Hf18Pr18H18N120O72", "method": "Quenched from the melt with the learned potential PET-MAD, and partly relaxed in r²SCAN (our DFT code) with the channel's inner planes held. The barriers use this stack's line-up, HSE06 edges for the channel, and dielectric-dependent PBE0 edges for the vibrating glass. The channel is two mirrored halves, whose backs are capped with hydrogen and face each other across a gap.", "check_against_measurements": {"summary": "Barriers for holes were compared with 18 photoemission values from three groups, mostly of simple oxides on GaN. A change of insulator within one group's values was 0.63 eV off, against 1.03 eV for predicting no change, but among the metal oxides alone it was hardly better than predicting no change. Barriers for electrons failed the same check (1.6 eV off, no better than no change), and oxynitrides, the interface's own dipole and the other properties are unchecked.", "properties": {"barrier for holes": {"bar": "missed, with an error in a change of 0.63 eV, where 0.5 was allowed and predicting no change gives 1.03", "least_change_taken_as_resolved": "0.65 eV"}}, "failed": {"barrier for electrons": "an error in a change of 1.63 eV, against a bar of 0.50 and 1.60 for predicting no change"}}, "known_limit": "Against 12 measured cases on GaN and SiC, ten of this method's conduction edges were within about 0.8 eV, as often high as low. MgO's was about 3 eV too low, and that of an oxide of Al and Ti 1.5 eV too high. So a change in the barrier for electrons between insulators was no better than predicting none. Where our DFT code holds a lanthanide's 4f shell in the core, it uses pslibrary's PAW files with an added f projector. That projector was set by agreement with VASP, so a repeat in VASP isn't wholly independent.", "caveats": ["The learned potential treated Pr as La. DFT has Pr with its 4f shell in the core, so the edges leave out any 4f levels.", "By our own rule, a cell is partly crystallised if its cations' strongest Bragg peak is over half a perfect crystal's. Glassy ones have 0.15 to 0.4 of it, and some lie between.", "The hybrid's gaps of these glasses can miss those of real films by about 2 eV either way. Silica's is 9.9 eV against a measured 8.9 (Afanas'ev and Stesmans, 2000), and MgO's barriers on GaN are 2.3 eV for holes and 0.1 for electrons, against a measured 1.2 and 2.8 (Supardan and colleagues, 2019)."], "against_photoemission": "This very pair wasn't compared. In the check's HfO₂ on GaN, the barrier for holes is 0.31 eV above the median of 2 series of measurements (whose values span 1.3 eV). This design may miss by another amount.", "quench_ps": 13.8, "partly_crystallised": false, "strongest_bragg_peak_of_the_cations": 0.273, "barriers_ev": {"electrons": 1.6, "holes": 0.718}, "r2scan_gap_at_one_k_point_ev": 2.395, "largest_force_left_ev_angstrom": 0.046, "structure_from_learned_potential": {"lattice_angstrom": [[9.567, 5.524, 0.0], [-9.567, 5.524, 0.0], [0.0, 0.0, 46.26]], "sites_fractional": [["Ga", 0.9935, 0.4986, 0.6074], ["Ga", 0.1624, 0.8329, 0.6054], ["Ga", 0.9958, 0.9987, 0.5987], ["Ga", 0.1577, 0.3318, 0.6053], ["Ga", 0.33, 0.6655, 0.599], ["Ga", 0.3287, 0.1649, 0.6085], ["Ga", 0.4935, 0.4986, 0.6085], ["Ga", 0.662, 0.8297, 0.6083], ["Ga", 0.4919, 0.9963, 0.6091], ["Ga", 0.6607, 0.3307, 0.6082], ["Ga", 0.8276, 0.6637, 0.6051], ["Ga", 0.8265, 0.1662, 0.6055], ["N", 0.1613, 0.6636, 0.5923], ["N", 0.3293, 0.9999, 0.593], ["N", 0.1635, 0.1671, 0.5923], ["N", 0.3271, 0.4966, 0.5921], ["N", 0.4978, 0.8332, 0.5928], ["N", 0.4939, 0.3323, 0.5939], ["N", 0.6597, 0.6641, 0.5929], ["N", 0.8274, 0.9977, 0.5926], ["N", 0.6573, 0.1621, 0.5932], ["N", 0.8283, 0.4961, 0.5926], ["N", 0.9955, 0.8318, 0.5912], ["N", 0.9932, 0.3336, 0.5919], ["Ga", 0.1642, 0.6657, 0.5495], ["Ga", 0.334, 0.0009, 0.5509], ["Ga", 0.1687, 0.1681, 0.5496], ["Ga", 0.3336, 0.4984, 0.5495], ["Ga", 0.5018, 0.8357, 0.55], ["Ga", 0.4998, 0.3333, 0.5514], ["Ga", 0.6653, 0.6661, 0.5508], ["Ga", 0.8308, 0.9997, 0.5496], ["Ga", 0.6647, 0.1665, 0.551], ["Ga", 0.8322, 0.4984, 0.5506], ["Ga", 0.9994, 0.8317, 0.549], ["Ga", 0.9989, 0.3338, 0.5501], ["N", 0.0, 0.5, 0.5365], ["N", 0.1667, 0.8333, 0.5365], ["N", 0.0, 0.0, 0.5365], ["N", 0.1667, 0.3333, 0.5365], ["N", 0.3333, 0.6667, 0.5365], ["N", 0.3333, 0.1667, 0.5365], ["N", 0.5, 0.5, 0.5365], ["N", 0.6667, 0.8333, 0.5365], ["N", 0.5, 0.0, 0.5365], ["N", 0.6667, 0.3333, 0.5365], ["N", 0.8333, 0.6667, 0.5365], ["N", 0.8333, 0.1667, 0.5365], ["Ga", 0.0, 0.5, 0.4942], ["Ga", 0.1667, 0.8333, 0.4942], ["Ga", 0.0, 0.0, 0.4942], ["Ga", 0.1667, 0.3333, 0.4942], ["Ga", 0.3333, 0.6667, 0.4942], ["Ga", 0.3333, 0.1667, 0.4942], ["Ga", 0.5, 0.5, 0.4942], ["Ga", 0.6667, 0.8333, 0.4942], ["Ga", 0.5, 0.0, 0.4942], ["Ga", 0.6667, 0.3333, 0.4942], ["Ga", 0.8333, 0.6667, 0.4942], ["Ga", 0.8333, 0.1667, 0.4942], ["N", 0.1667, 0.6667, 0.4804], ["N", 0.3333, 1.0, 0.4804], ["N", 0.1667, 0.1667, 0.4804], ["N", 0.3333, 0.5, 0.4804], ["N", 0.5, 0.8333, 0.4804], ["N", 0.5, 0.3333, 0.4804], ["N", 0.6667, 0.6667, 0.4804], ["N", 0.8333, 1.0, 0.4804], ["N", 0.6667, 0.1667, 0.4804], ["N", 0.8333, 0.5, 0.4804], ["N", 0.0, 0.8333, 0.4804], ["N", 1.0, 0.3333, 0.4804], ["Ga", 0.1667, 0.6667, 0.4381], ["Ga", 0.3333, 1.0, 0.4381], ["Ga", 0.1667, 0.1667, 0.4381], ["Ga", 0.3333, 0.5, 0.4381], ["Ga", 0.5, 0.8333, 0.4381], ["Ga", 0.5, 0.3333, 0.4381], ["Ga", 0.6667, 0.6667, 0.4381], ["Ga", 0.8333, 1.0, 0.4381], ["Ga", 0.6667, 0.1667, 0.4381], ["Ga", 0.8333, 0.5, 0.4381], ["Ga", 0.0, 0.8333, 0.4381], ["Ga", 1.0, 0.3333, 0.4381], ["N", 0.0, 0.5, 0.4243], ["N", 0.1667, 0.8333, 0.4243], ["N", 0.0, 0.0, 0.4243], ["N", 0.1667, 0.3333, 0.4243], ["N", 0.3333, 0.6667, 0.4243], ["N", 0.3333, 0.1667, 0.4243], ["N", 0.5, 0.5, 0.4243], ["N", 0.6667, 0.8333, 0.4243], ["N", 0.5, 0.0, 0.4243], ["N", 0.6667, 0.3333, 0.4243], ["N", 0.8333, 0.6667, 0.4243], ["N", 0.8333, 0.1667, 0.4243], ["Ga", 0.0, 0.5, 0.382], ["Ga", 0.1667, 0.8333, 0.382], ["Ga", 0.0, 0.0, 0.382], ["Ga", 0.1667, 0.3333, 0.382], ["Ga", 0.3333, 0.6667, 0.382], ["Ga", 0.3333, 0.1667, 0.382], ["Ga", 0.5, 0.5, 0.382], ["Ga", 0.6667, 0.8333, 0.382], ["Ga", 0.5, 0.0, 0.382], ["Ga", 0.6667, 0.3333, 0.382], ["Ga", 0.8333, 0.6667, 0.382], ["Ga", 0.8333, 0.1667, 0.382], ["N", 0.1667, 0.6667, 0.3681], ["N", 0.3333, 1.0, 0.3681], ["N", 0.1667, 0.1667, 0.3681], ["N", 0.3333, 0.5, 0.3681], ["N", 0.5, 0.8333, 0.3681], ["N", 0.5, 0.3333, 0.3681], ["N", 0.6667, 0.6667, 0.3681], ["N", 0.8333, 1.0, 0.3681], ["N", 0.6667, 0.1667, 0.3681], ["N", 0.8333, 0.5, 0.3681], ["N", 0.0, 0.8333, 0.3681], ["N", 1.0, 0.3333, 0.3681], ["H", 0.3333, 1.0, 0.3461], ["H", 0.1667, 0.1667, 0.3461], ["H", 0.3333, 0.5, 0.3461], ["H", 0.5, 0.8333, 0.3461], ["H", 0.6667, 0.6667, 0.3461], ["H", 0.6667, 0.1667, 0.3461], ["H", 0.8333, 0.5, 0.3461], ["H", 0.0, 0.8333, 0.3461], ["H", 1.0, 0.3333, 0.3461], ["Ga", 0.0019, 0.5001, 0.0014], ["Ga", 0.167, 0.8326, 0.0012], ["Ga", 0.0105, 0.0092, 0.9993], ["Ga", 0.1747, 0.3387, 0.0025], ["Ga", 0.3373, 0.668, 0.0015], ["Ga", 0.339, 0.1692, 0.9967], ["Ga", 0.5064, 0.4998, 0.0021], ["Ga", 0.6667, 0.8289, 0.0015], ["Ga", 0.5027, 0.0012, 0.9988], ["Ga", 0.673, 0.3338, 0.9996], ["Ga", 0.8383, 0.673, 0.0018], ["Ga", 0.8356, 0.1629, 0.0002], ["N", 0.17, 0.6666, 0.0145], ["N", 0.3362, 0.002, 0.0122], ["N", 0.1765, 0.1708, 0.0143], ["N", 0.3426, 0.5063, 0.0153], ["N", 0.5015, 0.8365, 0.0142], ["N", 0.5039, 0.3306, 0.0132], ["N", 0.6699, 0.6671, 0.0156], ["N", 0.8374, 0.9973, 0.0134], ["N", 0.6696, 0.1664, 0.0135], ["N", 0.836, 0.5022, 0.0141], ["N", 0.0049, 0.8401, 0.0143], ["N", 0.0012, 0.3315, 0.0139], ["Ga", 0.1672, 0.6667, 0.0566], ["Ga", 0.3343, 0.0012, 0.0553], ["Ga", 0.1684, 0.1665, 0.0561], ["Ga", 0.3349, 0.5012, 0.057], ["Ga", 0.5001, 0.8342, 0.0563], ["Ga", 0.4999, 0.3319, 0.0558], ["Ga", 0.667, 0.6669, 0.0571], ["Ga", 0.8344, 0.9996, 0.0559], ["Ga", 0.6669, 0.1666, 0.0558], ["Ga", 0.8332, 0.4999, 0.0563], ["Ga", 0.0007, 0.8348, 0.0563], ["Ga", 0.9998, 0.3327, 0.0563], ["N", 0.0, 0.5, 0.07], ["N", 0.1667, 0.8333, 0.07], ["N", 0.0, 0.0, 0.07], ["N", 0.1667, 0.3333, 0.07], ["N", 0.3333, 0.6667, 0.07], ["N", 0.3333, 0.1667, 0.07], ["N", 0.5, 0.5, 0.07], ["N", 0.6667, 0.8333, 0.07], ["N", 0.5, 0.0, 0.07], ["N", 0.6667, 0.3333, 0.07], ["N", 0.8333, 0.6667, 0.07], ["N", 0.8333, 0.1667, 0.07], ["Ga", 0.0, 0.5, 0.1123], ["Ga", 0.1667, 0.8333, 0.1123], ["Ga", 0.0, 0.0, 0.1123], ["Ga", 0.1667, 0.3333, 0.1123], ["Ga", 0.3333, 0.6667, 0.1123], ["Ga", 0.3333, 0.1667, 0.1123], ["Ga", 0.5, 0.5, 0.1123], ["Ga", 0.6667, 0.8333, 0.1123], ["Ga", 0.5, 0.0, 0.1123], ["Ga", 0.6667, 0.3333, 0.1123], ["Ga", 0.8333, 0.6667, 0.1123], ["Ga", 0.8333, 0.1667, 0.1123], ["N", 0.1667, 0.6667, 0.1261], ["N", 0.3333, 1.0, 0.1261], ["N", 0.1667, 0.1667, 0.1261], ["N", 0.3333, 0.5, 0.1261], ["N", 0.5, 0.8333, 0.1261], ["N", 0.5, 0.3333, 0.1261], ["N", 0.6667, 0.6667, 0.1261], ["N", 0.8333, 1.0, 0.1261], ["N", 0.6667, 0.1667, 0.1261], ["N", 0.8333, 0.5, 0.1261], ["N", 0.0, 0.8333, 0.1261], ["N", 1.0, 0.3333, 0.1261], ["Ga", 0.1667, 0.6667, 0.1684], ["Ga", 0.3333, 1.0, 0.1684], ["Ga", 0.1667, 0.1667, 0.1684], ["Ga", 0.3333, 0.5, 0.1684], ["Ga", 0.5, 0.8333, 0.1684], ["Ga", 0.5, 0.3333, 0.1684], ["Ga", 0.6667, 0.6667, 0.1684], ["Ga", 0.8333, 1.0, 0.1684], ["Ga", 0.6667, 0.1667, 0.1684], ["Ga", 0.8333, 0.5, 0.1684], ["Ga", 0.0, 0.8333, 0.1684], ["Ga", 1.0, 0.3333, 0.1684], ["N", 0.0, 0.5, 0.1823], ["N", 0.1667, 0.8333, 0.1823], ["N", 0.0, 0.0, 0.1823], ["N", 0.1667, 0.3333, 0.1823], ["N", 0.3333, 0.6667, 0.1823], ["N", 0.3333, 0.1667, 0.1823], ["N", 0.5, 0.5, 0.1823], ["N", 0.6667, 0.8333, 0.1823], ["N", 0.5, 0.0, 0.1823], ["N", 0.6667, 0.3333, 0.1823], ["N", 0.8333, 0.6667, 0.1823], ["N", 0.8333, 0.1667, 0.1823], ["Ga", 0.0, 0.5, 0.2246], ["Ga", 0.1667, 0.8333, 0.2246], ["Ga", 0.0, 0.0, 0.2246], ["Ga", 0.1667, 0.3333, 0.2246], ["Ga", 0.3333, 0.6667, 0.2246], ["Ga", 0.3333, 0.1667, 0.2246], ["Ga", 0.5, 0.5, 0.2246], ["Ga", 0.6667, 0.8333, 0.2246], ["Ga", 0.5, 0.0, 0.2246], ["Ga", 0.6667, 0.3333, 0.2246], ["Ga", 0.8333, 0.6667, 0.2246], ["Ga", 0.8333, 0.1667, 0.2246], ["N", 0.1667, 0.6667, 0.2384], ["N", 0.3333, 1.0, 0.2384], ["N", 0.1667, 0.1667, 0.2384], ["N", 0.3333, 0.5, 0.2384], ["N", 0.5, 0.8333, 0.2384], ["N", 0.5, 0.3333, 0.2384], ["N", 0.6667, 0.6667, 0.2384], ["N", 0.8333, 1.0, 0.2384], ["N", 0.6667, 0.1667, 0.2384], ["N", 0.8333, 0.5, 0.2384], ["N", 0.0, 0.8333, 0.2384], ["N", 1.0, 0.3333, 0.2384], ["H", 0.3333, 1.0, 0.2605], ["H", 0.1667, 0.1667, 0.2605], ["H", 0.3333, 0.5, 0.2605], ["H", 0.5, 0.8333, 0.2605], ["H", 0.6667, 0.6667, 0.2605], ["H", 0.6667, 0.1667, 0.2605], ["H", 0.8333, 0.5, 0.2605], ["H", 0.0, 0.8333, 0.2605], ["H", 1.0, 0.3333, 0.2605], ["O", 0.343, 0.3652, 0.7627], ["O", 0.8787, 0.6018, 0.912], ["O", 0.487, 0.6037, 0.7217], ["Pr", 0.6617, 0.0057, 0.6779], ["O", 0.2399, 0.6112, 0.7659], ["O", 0.6525, 0.3251, 0.6475], ["O", 0.4922, 0.8399, 0.7923], ["O", 0.1454, 0.806, 0.9618], ["O", 0.8096, 0.5422, 0.6953], ["O", 0.175, 0.8086, 0.8513], ["Pr", 0.2051, 0.4655, 0.8721], ["Hf", 0.986, 0.6689, 0.672], ["O", 0.9878, 0.8424, 0.6871], ["O", 0.7911, 0.2519, 0.8076], ["Pr", 0.2827, 0.8316, 0.7992], ["O", 0.5262, 0.128, 0.6999], ["Hf", 0.2616, 0.4723, 0.7873], ["Hf", 0.9841, 0.3285, 0.6691], ["O", 0.6648, 0.8363, 0.6475], ["O", 0.4796, 0.8848, 0.7232], ["O", 0.9941, 0.4995, 0.6483], ["O", 0.4679, 0.5054, 0.6473], ["Hf", 0.9658, 0.2666, 0.8179], ["O", 0.0582, 0.2612, 0.9147], ["Pr", 0.2924, 0.6506, 0.7167], ["Pr", 0.1978, 0.1157, 0.7637], ["O", 0.6748, 0.1327, 0.9113], ["O", 0.9532, 0.0821, 0.827], ["O", 0.418, 0.0665, 0.8913], ["Pr", 0.0171, 0.8609, 0.9289], ["O", 0.3307, 0.6605, 0.9595], ["O", 0.4269, 0.9875, 0.837], ["Hf", 0.5278, 0.0845, 0.7419], ["O", 0.8196, 0.1354, 0.9605], ["O", 0.1901, 0.1064, 0.7119], ["Pr", 0.9283, 0.2444, 0.7389], ["O", 0.957, 0.0118, 0.75], ["O", 0.8968, 0.8505, 0.865], ["Pr", 0.6468, 0.8262, 0.7524], ["O", 0.813, 0.9431, 0.9137], ["Hf", 0.5074, 0.1578, 0.9293], ["O", 0.1418, 0.464, 0.8215], ["Pr", 0.9477, 0.6138, 0.8642], ["O", 0.2376, 0.283, 0.8594], ["Pr", 0.2615, 0.0881, 0.8507], ["O", 0.6342, 0.6227, 0.9116], ["Hf", 0.7096, 0.521, 0.938], ["O", 0.1584, 0.7304, 0.6973], ["O", 0.0787, 0.284, 0.7795], ["Pr", 0.2883, 0.9724, 0.6782], ["O", 0.0906, 0.5309, 0.9048], ["O", 0.1479, 0.0719, 0.9026], ["Hf", 0.1697, 0.6621, 0.9394], ["O", 0.8367, 0.6881, 0.9625], ["O", 0.128, 0.4113, 0.7022], ["Pr", 0.6627, 0.5309, 0.8091], ["O", 0.8348, 0.6648, 0.6438], ["O", 0.6645, 0.9144, 0.8561], ["O", 0.2978, 0.1517, 0.6477], ["O", 0.6098, 0.6422, 0.8527], ["Hf", 0.9168, 0.8777, 0.8208], ["Hf", 0.6692, 0.9754, 0.9372], ["Hf", 0.4712, 0.6181, 0.9374], ["O", 0.3718, 0.7103, 0.8536], ["O", 0.8942, 0.6849, 0.8185], ["O", 0.7492, 0.8667, 0.7068], ["O", 0.8291, 0.1728, 0.6448], ["O", 0.9416, 0.2942, 0.8611], ["O", 0.5855, 0.347, 0.9103], ["O", 0.6706, 0.5978, 0.7618], ["Hf", 0.5423, 0.7639, 0.826], ["O", 0.357, 0.1766, 0.9548], ["Hf", 0.5222, 0.4476, 0.7401], ["O", 0.142, 0.8109, 0.6438], ["Hf", 0.6904, 0.7926, 0.8843], ["O", 0.7272, 0.8048, 0.803], ["O", 0.9484, 0.1417, 0.6929], ["Hf", 0.3464, 0.8611, 0.8736], ["O", 0.5158, 0.0118, 0.9579], ["Pr", 0.9706, 0.1036, 0.8782], ["O", 0.5228, 0.3995, 0.6977], ["O", 0.139, 0.33, 0.6445], ["Hf", 0.1954, 0.2229, 0.9362], ["Hf", 0.6684, 0.3389, 0.6886], ["O", 0.471, 0.9687, 0.6481], ["O", 0.0572, 0.0483, 0.9599], ["Pr", 0.2957, 0.3218, 0.6773], ["Pr", 0.6675, 0.6573, 0.6765], ["O", 0.5267, 0.7927, 0.9096], ["O", 0.218, 0.8051, 0.9082], ["O", 0.5701, 0.2898, 0.7472], ["O", 0.009, 0.5048, 0.9615], ["O", 0.7068, 0.0851, 0.7495], ["O", 0.2152, 0.3601, 0.9647], ["O", 0.1212, 0.9736, 0.8072], ["O", 0.4725, 0.2649, 0.836], ["O", 0.3508, 0.4524, 0.9117], ["Pr", 0.8967, 0.331, 0.9268], ["Pr", 0.6442, 0.1969, 0.8475], ["O", 0.4445, 0.5631, 0.8082], ["O", 0.5378, 0.5128, 0.9622], ["O", 0.3443, 0.0015, 0.7639], ["O", 0.6847, 0.3394, 0.959], ["Pr", 0.4976, 0.4196, 0.8742], ["Hf", 0.9674, 0.985, 0.7077], ["O", 0.7309, 0.4423, 0.8528], ["O", 0.6243, 0.8056, 0.9624], ["O", 0.8221, 0.2917, 0.6982]]}, "structure_after_r2scan": {"lattice_angstrom": [[9.567, 5.524, 0.0], [-9.567, 5.524, 0.0], [0.0, 0.0, 46.26]], "sites_fractional": [["Ga", 0.9942, 0.4969, 0.6076], ["Ga", 0.1634, 0.8315, 0.6054], ["Ga", 0.9965, 0.9978, 0.5994], ["Ga", 0.1585, 0.3305, 0.6055], ["Ga", 0.3305, 0.6648, 0.5997], ["Ga", 0.3287, 0.1624, 0.6089], ["Ga", 0.4933, 0.497, 0.6087], ["Ga", 0.6616, 0.8276, 0.6086], ["Ga", 0.4928, 0.9947, 0.6094], ["Ga", 0.6616, 0.3299, 0.6095], ["Ga", 0.8286, 0.6632, 0.6058], ["Ga", 0.8269, 0.1651, 0.6062], ["N", 0.1615, 0.6618, 0.5921], ["N", 0.3303, 0.9986, 0.593], ["N", 0.1642, 0.1659, 0.5923], ["N", 0.3275, 0.496, 0.5921], ["N", 0.4983, 0.8318, 0.5926], ["N", 0.4948, 0.3306, 0.5943], ["N", 0.6605, 0.6626, 0.593], ["N", 0.8278, 0.9966, 0.5928], ["N", 0.6584, 0.1621, 0.5936], ["N", 0.8288, 0.4953, 0.593], ["N", 0.9962, 0.8312, 0.5913], ["N", 0.9936, 0.332, 0.5921], ["Ga", 0.1644, 0.6654, 0.5497], ["Ga", 0.3342, 0.0009, 0.5511], ["Ga", 0.1687, 0.1679, 0.5499], ["Ga", 0.3336, 0.4985, 0.5499], ["Ga", 0.5017, 0.8355, 0.5503], ["Ga", 0.5, 0.3331, 0.5519], ["Ga", 0.6654, 0.6659, 0.5511], ["Ga", 0.8309, 0.9997, 0.5501], ["Ga", 0.6647, 0.1666, 0.5515], ["Ga", 0.832, 0.4982, 0.5511], ["Ga", 0.9993, 0.8316, 0.5494], ["Ga", 0.9989, 0.3336, 0.5505], ["N", 0.0, 0.5, 0.5365], ["N", 0.1667, 0.8333, 0.5365], ["N", 0.0, 0.0, 0.5365], ["N", 0.1667, 0.3333, 0.5365], ["N", 0.3333, 0.6667, 0.5365], ["N", 0.3333, 0.1667, 0.5365], ["N", 0.5, 0.5, 0.5365], ["N", 0.6667, 0.8333, 0.5365], ["N", 0.5, 0.0, 0.5365], ["N", 0.6667, 0.3333, 0.5365], ["N", 0.8333, 0.6667, 0.5365], ["N", 0.8333, 0.1667, 0.5365], ["Ga", 0.0, 0.5, 0.4942], ["Ga", 0.1667, 0.8333, 0.4942], ["Ga", 0.0, 0.0, 0.4942], ["Ga", 0.1667, 0.3333, 0.4942], ["Ga", 0.3333, 0.6667, 0.4942], ["Ga", 0.3333, 0.1667, 0.4942], ["Ga", 0.5, 0.5, 0.4942], ["Ga", 0.6667, 0.8333, 0.4942], ["Ga", 0.5, 0.0, 0.4942], ["Ga", 0.6667, 0.3333, 0.4942], ["Ga", 0.8333, 0.6667, 0.4942], ["Ga", 0.8333, 0.1667, 0.4942], ["N", 0.1667, 0.6667, 0.4804], ["N", 0.3333, 1.0, 0.4804], ["N", 0.1667, 0.1667, 0.4804], ["N", 0.3333, 0.5, 0.4804], ["N", 0.5, 0.8333, 0.4804], ["N", 0.5, 0.3333, 0.4804], ["N", 0.6667, 0.6667, 0.4804], ["N", 0.8333, 1.0, 0.4804], ["N", 0.6667, 0.1667, 0.4804], ["N", 0.8333, 0.5, 0.4804], ["N", 0.0, 0.8333, 0.4804], ["N", 1.0, 0.3333, 0.4804], ["Ga", 0.1667, 0.6667, 0.4381], ["Ga", 0.3333, 1.0, 0.4381], ["Ga", 0.1667, 0.1667, 0.4381], ["Ga", 0.3333, 0.5, 0.4381], ["Ga", 0.5, 0.8333, 0.4381], ["Ga", 0.5, 0.3333, 0.4381], ["Ga", 0.6667, 0.6667, 0.4381], ["Ga", 0.8333, 1.0, 0.4381], ["Ga", 0.6667, 0.1667, 0.4381], ["Ga", 0.8333, 0.5, 0.4381], ["Ga", 0.0, 0.8333, 0.4381], ["Ga", 1.0, 0.3333, 0.4381], ["N", 0.0, 0.5, 0.4243], ["N", 0.1667, 0.8333, 0.4243], ["N", 0.0, 0.0, 0.4243], ["N", 0.1667, 0.3333, 0.4243], ["N", 0.3333, 0.6667, 0.4243], ["N", 0.3333, 0.1667, 0.4243], ["N", 0.5, 0.5, 0.4243], ["N", 0.6667, 0.8333, 0.4243], ["N", 0.5, 0.0, 0.4243], ["N", 0.6667, 0.3333, 0.4243], ["N", 0.8333, 0.6667, 0.4243], ["N", 0.8333, 0.1667, 0.4243], ["Ga", 0.0, 0.5, 0.382], ["Ga", 0.1667, 0.8333, 0.382], ["Ga", 0.0, 0.0, 0.382], ["Ga", 0.1667, 0.3333, 0.382], ["Ga", 0.3333, 0.6667, 0.382], ["Ga", 0.3333, 0.1667, 0.382], ["Ga", 0.5, 0.5, 0.382], ["Ga", 0.6667, 0.8333, 0.382], ["Ga", 0.5, 0.0, 0.382], ["Ga", 0.6667, 0.3333, 0.382], ["Ga", 0.8333, 0.6667, 0.382], ["Ga", 0.8333, 0.1667, 0.382], ["N", 0.1667, 0.6667, 0.3681], ["N", 0.3333, 1.0, 0.3681], ["N", 0.1667, 0.1667, 0.3681], ["N", 0.3333, 0.5, 0.3681], ["N", 0.5, 0.8333, 0.3681], ["N", 0.5, 0.3333, 0.3681], ["N", 0.6667, 0.6667, 0.3681], ["N", 0.8333, 1.0, 0.3681], ["N", 0.6667, 0.1667, 0.3681], ["N", 0.8333, 0.5, 0.3681], ["N", 0.0, 0.8333, 0.3681], ["N", 1.0, 0.3333, 0.3681], ["H", 0.3333, 1.0, 0.3461], ["H", 0.1667, 0.1667, 0.3461], ["H", 0.3333, 0.5, 0.3461], ["H", 0.5, 0.8333, 0.3461], ["H", 0.6667, 0.6667, 0.3461], ["H", 0.6667, 0.1667, 0.3461], ["H", 0.8333, 0.5, 0.3461], ["H", 0.0, 0.8333, 0.3461], ["H", 1.0, 0.3333, 0.3461], ["Ga", 0.0035, 0.5017, 0.0007], ["Ga", 0.1673, 0.8336, 0.0005], ["Ga", 0.009, 0.0081, 0.0004], ["Ga", 0.177, 0.3406, 0.0016], ["Ga", 0.3379, 0.6702, 0.0008], ["Ga", 0.3402, 0.1702, 0.997], ["Ga", 0.5059, 0.502, 0.001], ["Ga", 0.6681, 0.8319, 0.0011], ["Ga", 0.5046, 0.0034, 0.9982], ["Ga", 0.6744, 0.336, 0.9991], ["Ga", 0.8383, 0.6742, 0.002], ["Ga", 0.8377, 0.1661, 0.9998], ["N", 0.1709, 0.6684, 0.0142], ["N", 0.3372, 0.0026, 0.012], ["N", 0.1768, 0.1716, 0.0142], ["N", 0.3432, 0.5087, 0.0149], ["N", 0.5023, 0.8382, 0.0138], ["N", 0.5052, 0.3335, 0.0129], ["N", 0.6696, 0.6689, 0.0154], ["N", 0.8376, 0.9997, 0.0136], ["N", 0.6712, 0.1687, 0.0133], ["N", 0.8377, 0.5038, 0.0139], ["N", 0.0059, 0.8403, 0.0145], ["N", 0.004, 0.3339, 0.0136], ["Ga", 0.1674, 0.6669, 0.0563], ["Ga", 0.3343, 0.0011, 0.0551], ["Ga", 0.1687, 0.1671, 0.056], ["Ga", 0.335, 0.5016, 0.0566], ["Ga", 0.5, 0.8344, 0.056], ["Ga", 0.5002, 0.3326, 0.0554], ["Ga", 0.6667, 0.667, 0.0568], ["Ga", 0.8341, 0.9999, 0.0559], ["Ga", 0.667, 0.1668, 0.0556], ["Ga", 0.8334, 0.5001, 0.056], ["Ga", 0.0009, 0.8346, 0.0564], ["Ga", 0.0002, 0.3331, 0.056], ["N", 0.0, 0.5, 0.07], ["N", 0.1667, 0.8333, 0.07], ["N", 0.0, 0.0, 0.07], ["N", 0.1667, 0.3333, 0.07], ["N", 0.3333, 0.6667, 0.07], ["N", 0.3333, 0.1667, 0.07], ["N", 0.5, 0.5, 0.07], ["N", 0.6667, 0.8333, 0.07], ["N", 0.5, 0.0, 0.07], ["N", 0.6667, 0.3333, 0.07], ["N", 0.8333, 0.6667, 0.07], ["N", 0.8333, 0.1667, 0.07], ["Ga", 0.0, 0.5, 0.1123], ["Ga", 0.1667, 0.8333, 0.1123], ["Ga", 0.0, 0.0, 0.1123], ["Ga", 0.1667, 0.3333, 0.1123], ["Ga", 0.3333, 0.6667, 0.1123], ["Ga", 0.3333, 0.1667, 0.1123], ["Ga", 0.5, 0.5, 0.1123], ["Ga", 0.6667, 0.8333, 0.1123], ["Ga", 0.5, 0.0, 0.1123], ["Ga", 0.6667, 0.3333, 0.1123], ["Ga", 0.8333, 0.6667, 0.1123], ["Ga", 0.8333, 0.1667, 0.1123], ["N", 0.1667, 0.6667, 0.1261], ["N", 0.3333, 1.0, 0.1261], ["N", 0.1667, 0.1667, 0.1261], ["N", 0.3333, 0.5, 0.1261], ["N", 0.5, 0.8333, 0.1261], ["N", 0.5, 0.3333, 0.1261], ["N", 0.6667, 0.6667, 0.1261], ["N", 0.8333, 1.0, 0.1261], ["N", 0.6667, 0.1667, 0.1261], ["N", 0.8333, 0.5, 0.1261], ["N", 0.0, 0.8333, 0.1261], ["N", 1.0, 0.3333, 0.1261], ["Ga", 0.1667, 0.6667, 0.1684], ["Ga", 0.3333, 1.0, 0.1684], ["Ga", 0.1667, 0.1667, 0.1684], ["Ga", 0.3333, 0.5, 0.1684], ["Ga", 0.5, 0.8333, 0.1684], ["Ga", 0.5, 0.3333, 0.1684], ["Ga", 0.6667, 0.6667, 0.1684], ["Ga", 0.8333, 1.0, 0.1684], ["Ga", 0.6667, 0.1667, 0.1684], ["Ga", 0.8333, 0.5, 0.1684], ["Ga", 0.0, 0.8333, 0.1684], ["Ga", 1.0, 0.3333, 0.1684], ["N", 0.0, 0.5, 0.1823], ["N", 0.1667, 0.8333, 0.1823], ["N", 0.0, 0.0, 0.1823], ["N", 0.1667, 0.3333, 0.1823], ["N", 0.3333, 0.6667, 0.1823], ["N", 0.3333, 0.1667, 0.1823], ["N", 0.5, 0.5, 0.1823], ["N", 0.6667, 0.8333, 0.1823], ["N", 0.5, 0.0, 0.1823], ["N", 0.6667, 0.3333, 0.1823], ["N", 0.8333, 0.6667, 0.1823], ["N", 0.8333, 0.1667, 0.1823], ["Ga", 0.0, 0.5, 0.2246], ["Ga", 0.1667, 0.8333, 0.2246], ["Ga", 0.0, 0.0, 0.2246], ["Ga", 0.1667, 0.3333, 0.2246], ["Ga", 0.3333, 0.6667, 0.2246], ["Ga", 0.3333, 0.1667, 0.2246], ["Ga", 0.5, 0.5, 0.2246], ["Ga", 0.6667, 0.8333, 0.2246], ["Ga", 0.5, 0.0, 0.2246], ["Ga", 0.6667, 0.3333, 0.2246], ["Ga", 0.8333, 0.6667, 0.2246], ["Ga", 0.8333, 0.1667, 0.2246], ["N", 0.1667, 0.6667, 0.2384], ["N", 0.3333, 1.0, 0.2384], ["N", 0.1667, 0.1667, 0.2384], ["N", 0.3333, 0.5, 0.2384], ["N", 0.5, 0.8333, 0.2384], ["N", 0.5, 0.3333, 0.2384], ["N", 0.6667, 0.6667, 0.2384], ["N", 0.8333, 1.0, 0.2384], ["N", 0.6667, 0.1667, 0.2384], ["N", 0.8333, 0.5, 0.2384], ["N", 0.0, 0.8333, 0.2384], ["N", 1.0, 0.3333, 0.2384], ["H", 0.3333, 1.0, 0.2605], ["H", 0.1667, 0.1667, 0.2605], ["H", 0.3333, 0.5, 0.2605], ["H", 0.5, 0.8333, 0.2605], ["H", 0.6667, 0.6667, 0.2605], ["H", 0.6667, 0.1667, 0.2605], ["H", 0.8333, 0.5, 0.2605], ["H", 0.0, 0.8333, 0.2605], ["H", 1.0, 0.3333, 0.2605], ["O", 0.3554, 0.3588, 0.7644], ["O", 0.8825, 0.6069, 0.9131], ["O", 0.492, 0.6008, 0.7232], ["Pr", 0.6646, 0.9989, 0.6787], ["O", 0.2474, 0.613, 0.7673], ["O", 0.6581, 0.3269, 0.6488], ["O", 0.5024, 0.843, 0.791], ["O", 0.1441, 0.8053, 0.9611], ["O", 0.8105, 0.5435, 0.6952], ["O", 0.1877, 0.806, 0.849], ["Pr", 0.2043, 0.4688, 0.8714], ["Hf", 0.9899, 0.6655, 0.6721], ["O", 0.0106, 0.8461, 0.6877], ["O", 0.797, 0.2446, 0.8071], ["Pr", 0.2902, 0.8363, 0.7995], ["O", 0.5305, 0.1197, 0.6984], ["Hf", 0.2711, 0.4717, 0.7875], ["Hf", 0.9873, 0.325, 0.6696], ["O", 0.6608, 0.8288, 0.6476], ["O", 0.4805, 0.8784, 0.7211], ["O", 0.9966, 0.4952, 0.6482], ["O", 0.4668, 0.5016, 0.6473], ["Hf", 0.9731, 0.2638, 0.8175], ["O", 0.0685, 0.2668, 0.9148], ["Pr", 0.2951, 0.644, 0.7185], ["Pr", 0.2052, 0.1144, 0.7632], ["O", 0.6818, 0.1469, 0.9107], ["O", 0.9711, 0.0851, 0.8265], ["O", 0.4239, 0.0698, 0.8908], ["Pr", 0.0109, 0.8542, 0.9284], ["O", 0.3336, 0.6676, 0.9588], ["O", 0.4384, 0.995, 0.837], ["Hf", 0.5337, 0.0768, 0.7405], ["O", 0.8287, 0.1452, 0.9601], ["O", 0.1985, 0.1083, 0.7115], ["Pr", 0.9368, 0.2314, 0.7385], ["O", 0.9638, 0.0128, 0.7491], ["O", 0.9082, 0.8536, 0.865], ["Pr", 0.6529, 0.8192, 0.752], ["O", 0.8231, 0.9549, 0.9126], ["Hf", 0.5094, 0.1626, 0.9287], ["O", 0.151, 0.4595, 0.8213], ["Pr", 0.9568, 0.6307, 0.8651], ["O", 0.2485, 0.2849, 0.8613], ["Pr", 0.2804, 0.0956, 0.8499], ["O", 0.6471, 0.6385, 0.9117], ["Hf", 0.7095, 0.5253, 0.9379], ["O", 0.1638, 0.72, 0.6962], ["O", 0.0873, 0.2837, 0.7787], ["Pr", 0.2903, 0.9643, 0.6784], ["O", 0.0873, 0.5368, 0.9028], ["O", 0.153, 0.0688, 0.9036], ["Hf", 0.1715, 0.6654, 0.938], ["O", 0.8352, 0.6911, 0.963], ["O", 0.1375, 0.4044, 0.7022], ["Pr", 0.6707, 0.5348, 0.8103], ["O", 0.8395, 0.6694, 0.6443], ["O", 0.6763, 0.9239, 0.8545], ["O", 0.2959, 0.1437, 0.6478], ["O", 0.6241, 0.6507, 0.8522], ["Hf", 0.9285, 0.8798, 0.8202], ["Hf", 0.6784, 0.9874, 0.9362], ["Hf", 0.4812, 0.6357, 0.9362], ["O", 0.3836, 0.7135, 0.8529], ["O", 0.9055, 0.689, 0.8185], ["O", 0.7566, 0.8587, 0.7058], ["O", 0.8305, 0.17, 0.6453], ["O", 0.9467, 0.2896, 0.8607], ["O", 0.5745, 0.3519, 0.9115], ["O", 0.6785, 0.5921, 0.7619], ["Hf", 0.5538, 0.7702, 0.8247], ["O", 0.3553, 0.1731, 0.9554], ["Hf", 0.5298, 0.4442, 0.7403], ["O", 0.1442, 0.8053, 0.6434], ["Hf", 0.6991, 0.8033, 0.8834], ["O", 0.7391, 0.8082, 0.802], ["O", 0.952, 0.1354, 0.6922], ["Hf", 0.3571, 0.8641, 0.8728], ["O", 0.5223, 0.0193, 0.9576], ["Pr", 0.9877, 0.1072, 0.8776], ["O", 0.525, 0.4001, 0.6972], ["O", 0.1403, 0.3248, 0.6445], ["Hf", 0.1846, 0.2046, 0.938], ["Hf", 0.6717, 0.3357, 0.6905], ["O", 0.4726, 0.9638, 0.648], ["O", 0.0479, 0.0382, 0.9608], ["Pr", 0.2955, 0.3136, 0.6777], ["Pr", 0.6645, 0.6475, 0.6766], ["O", 0.5387, 0.8129, 0.9086], ["O", 0.2213, 0.8087, 0.9067], ["O", 0.5877, 0.2893, 0.7425], ["O", 0.0159, 0.5056, 0.961], ["O", 0.7104, 0.0722, 0.7468], ["O", 0.2247, 0.3583, 0.9641], ["O", 0.1364, 0.9752, 0.807], ["O", 0.4883, 0.281, 0.8352], ["O", 0.3672, 0.4965, 0.907], ["Pr", 0.9053, 0.3354, 0.9255], ["Pr", 0.6596, 0.2066, 0.8482], ["O", 0.4562, 0.5678, 0.8075], ["O", 0.5373, 0.5206, 0.9614], ["O", 0.3515, 0.0041, 0.7628], ["O", 0.6885, 0.3451, 0.9586], ["Pr", 0.5005, 0.4305, 0.8742], ["Hf", 0.9732, 0.9798, 0.7071], ["O", 0.7458, 0.4462, 0.8538], ["O", 0.6337, 0.8202, 0.9619], ["O", 0.8312, 0.2941, 0.6991]]}, "definitions": "The barrier for holes is the channel's valence edge less the insulator's, and that for electrons is the insulator's conduction edge less the channel's. By our own rule, the glass's valence edge passes over one filled level for every 20 anions, which in oxides usually puts it 0.2 to 0.7 eV under the highest, and with nitrogen can put it further. Its conduction edge passes over up to as many empty levels that are spread over fewer than ten atoms.", "run_times": ["r²SCAN and HSE06 on the channel's crystal in our DFT code (4 atoms): 11 s on 16 vCPUs (Intel Xeon).", "melt, quench and vibrations of the glass with PET-MAD, 6 runs (99 atoms): 1,685 to 2,152 s each on 4 vCPUs (AMD EPYC).", "r²SCAN relaxation of the glass in our DFT code, 6 runs (99 atoms): 180 to 931 s each on 16 vCPUs (AMD EPYC, Intel Xeon).", "levels of the glass in our DFT code, once with HSE06 and twice with dielectric-dependent PBE0, 6 runs (99 atoms): 366 to 1,686 s each on 16 vCPUs (AMD EPYC, Intel Xeon).", "melt and quench of the insulator on the channel with PET-MAD, 10 runs (276 atoms): 1,252 to 3,711 s each on 16 vCPUs (AMD EPYC).", "r²SCAN relaxation of the stack in our DFT code, 10 runs (366 atoms): 561 to 1,647 s each on 16 vCPUs (AMD EPYC, Intel Xeon)."]}